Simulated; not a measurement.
{"material": "amorphous Be₀.₆Ta₀.₄O₁.₆ on 4H-SiC", "family": "amorphous insulators on GaN and silicon carbide", "design": {"channel": "4H-SiC", "host": "Be", "guest": "Ta", "share": 0.4, "nitrogen": 0}, "what": "one periodic stack of amorphous Be₀.₆Ta₀.₄O₁.₆ and 4H-SiC(0001), with two interfaces", "formula": "Be24Ta16C120H24O76Si120", "method": "Quenched from the melt with the learned potential PET-MAD, and partly relaxed in r²SCAN with the channel's inner planes held. The barriers use this stack's line-up, HSE06 edges for the channel, and dielectric-dependent PBE0 edges for the vibrating glass. The channel is two mirrored halves, whose backs are capped with hydrogen and face each other across a gap.", "check_against_measurements": {"summary": "Barriers for holes were compared with 18 photoemission values from three groups, mostly of simple oxides on GaN. A change of insulator within one group's values was 0.63 eV off, against 1.03 eV for predicting no change, but among the metal oxides alone it was hardly better than predicting no change. Barriers for electrons failed the same check (1.6 eV off, no better than no change), and oxynitrides, the interface's own dipole and the other properties are unchecked.", "properties": {"barrier for holes": {"bar": "missed, with an error in a change of 0.63 eV, where 0.5 was allowed and predicting no change gives 1.03", "least_change_taken_as_resolved": "0.65 eV"}}, "failed": {"barrier for electrons": "an error in a change of 1.63 eV, against a bar of 0.50 and 1.60 for predicting no change"}}, "known_limit": "Against 12 measured cases on GaN and SiC, ten of this method's conduction edges were within about 0.8 eV, as often high as low. MgO's was about 3 eV too low, and that of an oxide of Al and Ti 1.5 eV too high. So a change in the barrier for electrons between insulators was no better than predicting none.", "caveats": ["By our own rule, a cell is partly crystallised if its cations' strongest Bragg peak is over half a perfect crystal's. Glassy ones have 0.15 to 0.4 of it, and some lie between.", "The hybrid's gaps of these glasses can miss those of real films by about 2 eV either way. Silica's is 9.9 eV against a measured 8.9 (Afanas'ev and Stesmans, 2000), and MgO's barriers on GaN are 2.3 eV for holes and 0.1 for electrons, against a measured 1.2 and 2.8 (Supardan and colleagues, 2019)."], "quench_ps": 14.4, "partly_crystallised": false, "strongest_bragg_peak_of_the_cations": 0.268, "barriers_ev": {"electrons": 0.186, "holes": 2.899}, "r2scan_gap_at_one_k_point_ev": 1.697, "largest_force_left_ev_angstrom": 0.113, "structure_from_learned_potential": {"lattice_angstrom": [[9.228, 5.328, 0.0], [-9.228, 5.328, 0.0], [0.0, 0.0, 44.777]], "sites_fractional": [["Si", 0.9978, 0.5098, 0.6128], ["Si", 0.1681, 0.8369, 0.6121], ["Si", 0.0008, 0.0078, 0.6137], ["Si", 0.1711, 0.3396, 0.6095], ["Si", 0.3277, 0.6669, 0.6135], ["Si", 0.3301, 0.1688, 0.6112], ["Si", 0.4996, 0.5092, 0.6118], ["Si", 0.6691, 0.834, 0.6134], ["Si", 0.4997, 0.0045, 0.6119], ["Si", 0.6594, 0.3327, 0.6099], ["Si", 0.825, 0.6621, 0.6122], ["Si", 0.8293, 0.1731, 0.6133], ["C", 0.1654, 0.6698, 0.5978], ["C", 0.3327, 0.0035, 0.5975], ["C", 0.165, 0.169, 0.5973], ["C", 0.3337, 0.5064, 0.5969], ["C", 0.4986, 0.8346, 0.6001], ["C", 0.4948, 0.3377, 0.5979], ["C", 0.6662, 0.6689, 0.5967], ["C", 0.8339, 0.0066, 0.5998], ["C", 0.665, 0.1683, 0.5969], ["C", 0.8302, 0.4997, 0.5975], ["C", 0.9969, 0.8357, 0.6005], ["C", 0.0, 0.3395, 0.6], ["Si", 0.1667, 0.667, 0.5559], ["Si", 0.3333, 0.0005, 0.5557], ["Si", 0.1663, 0.1665, 0.5554], ["Si", 0.3339, 0.5018, 0.5554], ["Si", 0.4995, 0.833, 0.5568], ["Si", 0.4989, 0.3343, 0.5557], ["Si", 0.6665, 0.6669, 0.5556], ["Si", 0.8334, 0.0012, 0.5567], ["Si", 0.6664, 0.1664, 0.5554], ["Si", 0.833, 0.5001, 0.5556], ["Si", 0.9991, 0.8339, 0.5568], ["Si", 0.9996, 0.3346, 0.5564], ["C", 0.1667, 0.5, 0.5418], ["C", 0.3333, 0.8333, 0.5418], ["C", 0.1667, 1.0, 0.5418], ["C", 0.3333, 0.3333, 0.5418], ["C", 0.5, 0.6667, 0.5418], ["C", 0.5, 0.1667, 0.5418], ["C", 0.6667, 0.5, 0.5418], ["C", 0.8333, 0.8333, 0.5418], ["C", 0.6667, 1.0, 0.5418], ["C", 0.8333, 0.3333, 0.5418], ["C", 0.0, 0.6667, 0.5418], ["C", 0.0, 0.1667, 0.5418], ["Si", 0.1667, 0.5, 0.4996], ["Si", 0.3333, 0.8333, 0.4996], ["Si", 0.1667, 1.0, 0.4996], ["Si", 0.3333, 0.3333, 0.4996], ["Si", 0.5, 0.6667, 0.4996], ["Si", 0.5, 0.1667, 0.4996], ["Si", 0.6667, 0.5, 0.4996], ["Si", 0.8333, 0.8333, 0.4996], ["Si", 0.6667, 1.0, 0.4996], ["Si", 0.8333, 0.3333, 0.4996], ["Si", 0.0, 0.6667, 0.4996], ["Si", 0.0, 0.1667, 0.4996], ["C", 0.1667, 0.6667, 0.4855], ["C", 0.3333, 0.0, 0.4855], ["C", 0.1667, 0.1667, 0.4855], ["C", 0.3333, 0.5, 0.4855], ["C", 0.5, 0.8333, 0.4855], ["C", 0.5, 0.3333, 0.4855], ["C", 0.6667, 0.6667, 0.4855], ["C", 0.8333, 0.0, 0.4855], ["C", 0.6667, 0.1667, 0.4855], ["C", 0.8333, 0.5, 0.4855], ["C", 0.0, 0.8333, 0.4855], ["C", 0.0, 0.3333, 0.4855], ["Si", 0.1667, 0.6667, 0.4433], ["Si", 0.3333, 0.0, 0.4433], ["Si", 0.1667, 0.1667, 0.4433], ["Si", 0.3333, 0.5, 0.4433], ["Si", 0.5, 0.8333, 0.4433], ["Si", 0.5, 0.3333, 0.4433], ["Si", 0.6667, 0.6667, 0.4433], ["Si", 0.8333, 0.0, 0.4433], ["Si", 0.6667, 0.1667, 0.4433], ["Si", 0.8333, 0.5, 0.4433], ["Si", 0.0, 0.8333, 0.4433], ["Si", 0.0, 0.3333, 0.4433], ["C", 1.0, 0.5, 0.4294], ["C", 0.1667, 0.8333, 0.4294], ["C", 0.0, 0.0, 0.4294], ["C", 0.1667, 0.3333, 0.4294], ["C", 0.3333, 0.6667, 0.4294], ["C", 0.3333, 0.1667, 0.4294], ["C", 0.5, 0.5, 0.4294], ["C", 0.6667, 0.8333, 0.4294], ["C", 0.5, 1.0, 0.4294], ["C", 0.6667, 0.3333, 0.4294], ["C", 0.8333, 0.6667, 0.4294], ["C", 0.8333, 0.1667, 0.4294], ["Si", 1.0, 0.5, 0.3871], ["Si", 0.1667, 0.8333, 0.3871], ["Si", 0.0, 0.0, 0.3871], ["Si", 0.1667, 0.3333, 0.3871], ["Si", 0.3333, 0.6667, 0.3871], ["Si", 0.3333, 0.1667, 0.3871], ["Si", 0.5, 0.5, 0.3871], ["Si", 0.6667, 0.8333, 0.3871], ["Si", 0.5, 1.0, 0.3871], ["Si", 0.6667, 0.3333, 0.3871], ["Si", 0.8333, 0.6667, 0.3871], ["Si", 0.8333, 0.1667, 0.3871], ["C", 0.1667, 0.6667, 0.373], ["C", 0.3333, 0.0, 0.373], ["C", 0.1667, 0.1667, 0.373], ["C", 0.3333, 0.5, 0.373], ["C", 0.5, 0.8333, 0.373], ["C", 0.5, 0.3333, 0.373], ["C", 0.6667, 0.6667, 0.373], ["C", 0.8333, 0.0, 0.373], ["C", 0.6667, 0.1667, 0.373], ["C", 0.8333, 0.5, 0.373], ["C", 0.0, 0.8333, 0.373], ["C", 0.0, 0.3333, 0.373], ["H", 0.1667, 0.6667, 0.3491], ["H", 0.3333, 0.0, 0.3491], ["H", 0.1667, 0.1667, 0.3491], ["H", 0.3333, 0.5, 0.3491], ["H", 0.5, 0.8333, 0.3491], ["H", 0.5, 0.3333, 0.3491], ["H", 0.6667, 0.6667, 0.3491], ["H", 0.8333, 0.0, 0.3491], ["H", 0.6667, 0.1667, 0.3491], ["H", 0.8333, 0.5, 0.3491], ["H", 0.0, 0.8333, 0.3491], ["H", 0.0, 0.3333, 0.3491], ["Si", 0.0034, 0.5004, 0.0013], ["Si", 0.1612, 0.828, 0.999], ["Si", 0.0034, 0.0031, 0.9999], ["Si", 0.1675, 0.333, 1.0], ["Si", 0.333, 0.6721, 0.9994], ["Si", 0.3333, 0.1696, 0.9996], ["Si", 0.5008, 0.503, 0.0003], ["Si", 0.663, 0.8326, 0.9996], ["Si", 0.5021, 0.001, 0.9997], ["Si", 0.667, 0.3363, 0.9977], ["Si", 0.8311, 0.6685, 0.001], ["Si", 0.8379, 0.1733, 0.9988], ["C", 0.167, 0.6682, 0.0148], ["C", 0.3314, 0.9992, 0.0122], ["C", 0.1675, 0.1681, 0.0146], ["C", 0.3327, 0.5027, 0.0131], ["C", 0.4997, 0.8344, 0.0145], ["C", 0.5006, 0.3348, 0.0135], ["C", 0.6661, 0.6687, 0.0149], ["C", 0.8334, 0.0017, 0.0122], ["C", 0.6686, 0.1701, 0.0129], ["C", 0.8343, 0.5013, 0.0132], ["C", 0.9997, 0.8348, 0.0141], ["C", 0.0024, 0.3343, 0.0149], ["Si", 0.167, 0.6672, 0.0564], ["Si", 0.3328, 0.9996, 0.0554], ["Si", 0.1668, 0.167, 0.0563], ["Si", 0.333, 0.5006, 0.0557], ["Si", 0.4999, 0.8333, 0.0562], ["Si", 0.5003, 0.3334, 0.0558], ["Si", 0.6665, 0.6671, 0.0565], ["Si", 0.8332, 0.0004, 0.0554], ["Si", 0.6672, 0.1675, 0.0555], ["Si", 0.8332, 0.4999, 0.0558], ["Si", 0.0002, 0.8337, 0.0562], ["Si", 0.0004, 0.3333, 0.0564], ["C", 0.1667, 0.5, 0.0702], ["C", 0.3333, 0.8333, 0.0702], ["C", 0.1667, 1.0, 0.0702], ["C", 0.3333, 0.3333, 0.0702], ["C", 0.5, 0.6667, 0.0702], ["C", 0.5, 0.1667, 0.0702], ["C", 0.6667, 0.5, 0.0702], ["C", 0.8333, 0.8333, 0.0702], ["C", 0.6667, 1.0, 0.0702], ["C", 0.8333, 0.3333, 0.0702], ["C", 0.0, 0.6667, 0.0702], ["C", 0.0, 0.1667, 0.0702], ["Si", 0.1667, 0.5, 0.1125], ["Si", 0.3333, 0.8333, 0.1125], ["Si", 0.1667, 1.0, 0.1125], ["Si", 0.3333, 0.3333, 0.1125], ["Si", 0.5, 0.6667, 0.1125], ["Si", 0.5, 0.1667, 0.1125], ["Si", 0.6667, 0.5, 0.1125], ["Si", 0.8333, 0.8333, 0.1125], ["Si", 0.6667, 1.0, 0.1125], ["Si", 0.8333, 0.3333, 0.1125], ["Si", 0.0, 0.6667, 0.1125], ["Si", 0.0, 0.1667, 0.1125], ["C", 0.1667, 0.6667, 0.1265], ["C", 0.3333, 0.0, 0.1265], ["C", 0.1667, 0.1667, 0.1265], ["C", 0.3333, 0.5, 0.1265], ["C", 0.5, 0.8333, 0.1265], ["C", 0.5, 0.3333, 0.1265], ["C", 0.6667, 0.6667, 0.1265], ["C", 0.8333, 0.0, 0.1265], ["C", 0.6667, 0.1667, 0.1265], ["C", 0.8333, 0.5, 0.1265], ["C", 0.0, 0.8333, 0.1265], ["C", 0.0, 0.3333, 0.1265], ["Si", 0.1667, 0.6667, 0.1687], ["Si", 0.3333, 0.0, 0.1687], ["Si", 0.1667, 0.1667, 0.1687], ["Si", 0.3333, 0.5, 0.1687], ["Si", 0.5, 0.8333, 0.1687], ["Si", 0.5, 0.3333, 0.1687], ["Si", 0.6667, 0.6667, 0.1687], ["Si", 0.8333, 0.0, 0.1687], ["Si", 0.6667, 0.1667, 0.1687], ["Si", 0.8333, 0.5, 0.1687], ["Si", 0.0, 0.8333, 0.1687], ["Si", 0.0, 0.3333, 0.1687], ["C", 1.0, 0.5, 0.1826], ["C", 0.1667, 0.8333, 0.1826], ["C", 0.0, 0.0, 0.1826], ["C", 0.1667, 0.3333, 0.1826], ["C", 0.3333, 0.6667, 0.1826], ["C", 0.3333, 0.1667, 0.1826], ["C", 0.5, 0.5, 0.1826], ["C", 0.6667, 0.8333, 0.1826], ["C", 0.5, 1.0, 0.1826], ["C", 0.6667, 0.3333, 0.1826], ["C", 0.8333, 0.6667, 0.1826], ["C", 0.8333, 0.1667, 0.1826], ["Si", 1.0, 0.5, 0.2249], ["Si", 0.1667, 0.8333, 0.2249], ["Si", 0.0, 0.0, 0.2249], ["Si", 0.1667, 0.3333, 0.2249], ["Si", 0.3333, 0.6667, 0.2249], ["Si", 0.3333, 0.1667, 0.2249], ["Si", 0.5, 0.5, 0.2249], ["Si", 0.6667, 0.8333, 0.2249], ["Si", 0.5, 1.0, 0.2249], ["Si", 0.6667, 0.3333, 0.2249], ["Si", 0.8333, 0.6667, 0.2249], ["Si", 0.8333, 0.1667, 0.2249], ["C", 0.1667, 0.6667, 0.239], ["C", 0.3333, 0.0, 0.239], ["C", 0.1667, 0.1667, 0.239], ["C", 0.3333, 0.5, 0.239], ["C", 0.5, 0.8333, 0.239], ["C", 0.5, 0.3333, 0.239], ["C", 0.6667, 0.6667, 0.239], ["C", 0.8333, 0.0, 0.239], ["C", 0.6667, 0.1667, 0.239], ["C", 0.8333, 0.5, 0.239], ["C", 0.0, 0.8333, 0.239], ["C", 0.0, 0.3333, 0.239], ["H", 0.1667, 0.6667, 0.2629], ["H", 0.3333, 0.0, 0.2629], ["H", 0.1667, 0.1667, 0.2629], ["H", 0.3333, 0.5, 0.2629], ["H", 0.5, 0.8333, 0.2629], ["H", 0.5, 0.3333, 0.2629], ["H", 0.6667, 0.6667, 0.2629], ["H", 0.8333, 0.0, 0.2629], ["H", 0.6667, 0.1667, 0.2629], ["H", 0.8333, 0.5, 0.2629], ["H", 0.0, 0.8333, 0.2629], ["H", 0.0, 0.3333, 0.2629], ["Ta", 0.3974, 0.7713, 0.7936], ["O", 0.6508, 0.0155, 0.9107], ["O", 0.9771, 0.8128, 0.8587], ["O", 0.4985, 0.5362, 0.6482], ["Be", 0.5044, 0.1935, 0.7622], ["Be", 0.2237, 0.9821, 0.755], ["O", 0.8299, 0.9607, 0.8393], ["O", 0.5083, 0.9909, 0.9637], ["Ta", 0.4812, 0.9529, 0.7185], ["O", 0.3202, 0.1574, 0.6486], ["O", 0.125, 0.9889, 0.9145], ["O", 0.6028, 0.2877, 0.8423], ["O", 0.6379, 0.4987, 0.8013], ["O", 0.1281, 0.5378, 0.7046], ["Be", 0.0477, 0.8264, 0.8276], ["O", 0.1615, 0.3178, 0.9631], ["O", 0.974, 0.6919, 0.6945], ["O", 0.306, 0.8465, 0.6981], ["O", 0.0295, 0.0461, 0.6506], ["Be", 0.9564, 0.9327, 0.8451], ["O", 0.6748, 0.1116, 0.7125], ["O", 0.0277, 0.502, 0.9649], ["O", 0.8936, 0.4908, 0.765], ["O", 0.4277, 0.6309, 0.8168], ["Ta", 0.1857, 0.1691, 0.9336], ["O", 0.0439, 0.2389, 0.6981], ["O", 0.1847, 0.0979, 0.7649], ["Be", 0.8709, 0.9627, 0.7558], ["O", 0.4786, 0.1415, 0.6926], ["Be", 0.0804, 0.0659, 0.7915], ["Ta", 0.3156, 0.4604, 0.8369], ["O", 0.3545, 0.0334, 0.8695], ["O", 0.9842, 0.6847, 0.8097], ["O", 0.5854, 0.2309, 0.907], ["O", 0.5591, 0.8322, 0.7068], ["O", 0.5122, 0.5195, 0.9644], ["Be", 0.3601, 0.4764, 0.7279], ["O", 0.2594, 0.8127, 0.8043], ["O", 0.1964, 0.3517, 0.8059], ["O", 0.3236, 0.6901, 0.963], ["O", 0.3112, 0.4481, 0.6948], ["O", 0.7874, 0.192, 0.8177], ["Ta", 0.5094, 0.8665, 0.9324], ["Be", 0.8599, 0.5578, 0.6711], ["Be", 0.3495, 0.5192, 0.6625], ["O", 0.7658, 0.6338, 0.7446], ["O", 0.0234, 0.0067, 0.9631], ["Be", 0.1786, 0.5985, 0.8852], ["O", 0.7928, 0.6294, 0.6482], ["O", 0.514, 0.6977, 0.9136], ["O", 0.7958, 0.4114, 0.6915], ["O", 0.8801, 0.8873, 0.7279], ["O", 0.6347, 0.4931, 0.9139], ["O", 0.3548, 0.8483, 0.9107], ["Be", 0.6376, 0.3674, 0.9305], ["O", 0.2127, 0.3641, 0.7453], ["Ta", 0.001, 0.3431, 0.9335], ["Ta", 0.9828, 0.8165, 0.935], ["Be", 0.204, 0.2107, 0.7416], ["O", 0.8526, 0.305, 0.9081], ["Ta", 0.6507, 0.7538, 0.7299], ["O", 0.3904, 0.0582, 0.7448], ["O", 0.6403, 0.3174, 0.6457], ["O", 0.1217, 0.8165, 0.7532], ["O", 0.0698, 0.9775, 0.8184], ["O", 0.6863, 0.8175, 0.6483], ["O", 0.8236, 0.6818, 0.9644], ["O", 0.335, 0.2554, 0.9029], ["O", 0.3019, 0.6373, 0.6503], ["Be", 0.7001, 0.1747, 0.9088], ["Be", 0.6708, 0.6742, 0.6616], ["O", 0.6687, 0.3439, 0.9619], ["Ta", 0.1404, 0.6842, 0.6801], ["Be", 0.5729, 0.4043, 0.8288], ["Be", 0.4172, 0.1958, 0.7183], ["O", 0.4367, 0.3803, 0.8482], ["O", 0.993, 0.5423, 0.6492], ["Be", 0.4002, 0.0803, 0.6622], ["O", 0.8648, 0.2026, 0.9629], ["O", 0.6214, 0.2489, 0.7847], ["Be", 0.2932, 0.8732, 0.8824], ["O", 0.0675, 0.2302, 0.9128], ["O", 0.5311, 0.3261, 0.7414], ["Ta", 0.6966, 0.229, 0.677], ["O", 0.3222, 0.1779, 0.9632], ["O", 0.7042, 0.6819, 0.6962], ["O", 0.1299, 0.7935, 0.9626], ["O", 0.4852, 0.5926, 0.745], ["Ta", 0.6377, 0.6496, 0.9334], ["O", 0.5615, 0.9219, 0.8119], ["O", 0.816, 0.8086, 0.9181], ["Ta", 0.1622, 0.2014, 0.6754], ["Be", 0.0278, 0.7299, 0.8778], ["Ta", 0.7702, 0.0185, 0.807], ["Be", 0.1938, 0.4242, 0.7759], ["Ta", 0.7004, 0.463, 0.7656], ["O", 0.139, 0.5409, 0.9176], ["Be", 0.8673, 0.7368, 0.7138], ["O", 0.8151, 0.1925, 0.6498], ["O", 0.5, 0.027, 0.6483], ["O", 0.1851, 0.835, 0.648], ["Ta", 0.0704, 0.6589, 0.7775], ["O", 0.2191, 0.503, 0.8644], ["O", 0.4397, 0.8478, 0.7551], ["Be", 0.671, 0.2372, 0.8166], ["O", 0.2058, 0.3507, 0.646], ["O", 0.2625, 0.1809, 0.7108], ["O", 0.9777, 0.681, 0.9098], ["O", 0.9452, 0.0786, 0.7811], ["Be", 0.1675, 0.6377, 0.9478], ["O", 0.1692, 0.7272, 0.8699], ["O", 0.708, 0.8829, 0.767], ["Be", 0.1468, 0.4039, 0.7087], ["O", 0.6417, 0.8182, 0.9631], ["O", 0.203, 0.5766, 0.7775], ["Ta", 0.4583, 0.2242, 0.8775]]}, "structure_after_r2scan": {"lattice_angstrom": [[9.228, 5.328, 0.0], [-9.228, 5.328, 0.0], [0.0, 0.0, 44.777]], "sites_fractional": [["Si", 0.9985, 0.506, 0.6118], ["Si", 0.1695, 0.8339, 0.6114], ["Si", 0.001, 0.003, 0.6134], ["Si", 0.1717, 0.3356, 0.6101], ["Si", 0.3281, 0.6631, 0.6132], ["Si", 0.3319, 0.1663, 0.6109], ["Si", 0.5005, 0.5055, 0.6117], ["Si", 0.6706, 0.8307, 0.6137], ["Si", 0.5013, 0.0011, 0.6116], ["Si", 0.6609, 0.3297, 0.61], ["Si", 0.8266, 0.659, 0.6115], ["Si", 0.8306, 0.1703, 0.6129], ["C", 0.1665, 0.667, 0.5974], ["C", 0.334, 0.0012, 0.5973], ["C", 0.1656, 0.166, 0.5975], ["C", 0.3338, 0.5025, 0.5972], ["C", 0.4996, 0.8311, 0.6003], ["C", 0.4965, 0.3355, 0.598], ["C", 0.6667, 0.6662, 0.5967], ["C", 0.8344, 0.0035, 0.5999], ["C", 0.6663, 0.1659, 0.5967], ["C", 0.8306, 0.4965, 0.597], ["C", 0.9981, 0.8328, 0.6002], ["C", 0.0018, 0.3366, 0.5999], ["Si", 0.167, 0.6666, 0.5556], ["Si", 0.3336, 0.0002, 0.5555], ["Si", 0.1663, 0.1661, 0.5555], ["Si", 0.3338, 0.501, 0.5554], ["Si", 0.4997, 0.8324, 0.5568], ["Si", 0.4992, 0.334, 0.5557], ["Si", 0.6664, 0.6663, 0.5555], ["Si", 0.8334, 0.0005, 0.5566], ["Si", 0.6667, 0.1661, 0.5553], ["Si", 0.8328, 0.4993, 0.5554], ["Si", 0.9993, 0.8334, 0.5565], ["Si", 0.0001, 0.334, 0.5563], ["C", 0.1667, 0.5, 0.5418], ["C", 0.3333, 0.8333, 0.5418], ["C", 0.1667, 1.0, 0.5418], ["C", 0.3333, 0.3333, 0.5418], ["C", 0.5, 0.6667, 0.5418], ["C", 0.5, 0.1667, 0.5418], ["C", 0.6667, 0.5, 0.5418], ["C", 0.8333, 0.8333, 0.5418], ["C", 0.6667, 1.0, 0.5418], ["C", 0.8333, 0.3333, 0.5418], ["C", 0.0, 0.6667, 0.5418], ["C", 0.0, 0.1667, 0.5418], ["Si", 0.1667, 0.5, 0.4996], ["Si", 0.3333, 0.8333, 0.4996], ["Si", 0.1667, 1.0, 0.4996], ["Si", 0.3333, 0.3333, 0.4996], ["Si", 0.5, 0.6667, 0.4996], ["Si", 0.5, 0.1667, 0.4996], ["Si", 0.6667, 0.5, 0.4996], ["Si", 0.8333, 0.8333, 0.4996], ["Si", 0.6667, 1.0, 0.4996], ["Si", 0.8333, 0.3333, 0.4996], ["Si", 0.0, 0.6667, 0.4996], ["Si", 0.0, 0.1667, 0.4996], ["C", 0.1667, 0.6667, 0.4855], ["C", 0.3333, 0.0, 0.4855], ["C", 0.1667, 0.1667, 0.4855], ["C", 0.3333, 0.5, 0.4855], ["C", 0.5, 0.8333, 0.4855], ["C", 0.5, 0.3333, 0.4855], ["C", 0.6667, 0.6667, 0.4855], ["C", 0.8333, 0.0, 0.4855], ["C", 0.6667, 0.1667, 0.4855], ["C", 0.8333, 0.5, 0.4855], ["C", 0.0, 0.8333, 0.4855], ["C", 0.0, 0.3333, 0.4855], ["Si", 0.1667, 0.6667, 0.4433], ["Si", 0.3333, 0.0, 0.4433], ["Si", 0.1667, 0.1667, 0.4433], ["Si", 0.3333, 0.5, 0.4433], ["Si", 0.5, 0.8333, 0.4433], ["Si", 0.5, 0.3333, 0.4433], ["Si", 0.6667, 0.6667, 0.4433], ["Si", 0.8333, 0.0, 0.4433], ["Si", 0.6667, 0.1667, 0.4433], ["Si", 0.8333, 0.5, 0.4433], ["Si", 0.0, 0.8333, 0.4433], ["Si", 0.0, 0.3333, 0.4433], ["C", 1.0, 0.5, 0.4294], ["C", 0.1667, 0.8333, 0.4294], ["C", 0.0, 0.0, 0.4294], ["C", 0.1667, 0.3333, 0.4294], ["C", 0.3333, 0.6667, 0.4294], ["C", 0.3333, 0.1667, 0.4294], ["C", 0.5, 0.5, 0.4294], ["C", 0.6667, 0.8333, 0.4294], ["C", 0.5, 1.0, 0.4294], ["C", 0.6667, 0.3333, 0.4294], ["C", 0.8333, 0.6667, 0.4294], ["C", 0.8333, 0.1667, 0.4294], ["Si", 1.0, 0.5, 0.3871], ["Si", 0.1667, 0.8333, 0.3871], ["Si", 0.0, 0.0, 0.3871], ["Si", 0.1667, 0.3333, 0.3871], ["Si", 0.3333, 0.6667, 0.3871], ["Si", 0.3333, 0.1667, 0.3871], ["Si", 0.5, 0.5, 0.3871], ["Si", 0.6667, 0.8333, 0.3871], ["Si", 0.5, 1.0, 0.3871], ["Si", 0.6667, 0.3333, 0.3871], ["Si", 0.8333, 0.6667, 0.3871], ["Si", 0.8333, 0.1667, 0.3871], ["C", 0.1667, 0.6667, 0.373], ["C", 0.3333, 0.0, 0.373], ["C", 0.1667, 0.1667, 0.373], ["C", 0.3333, 0.5, 0.373], ["C", 0.5, 0.8333, 0.373], ["C", 0.5, 0.3333, 0.373], ["C", 0.6667, 0.6667, 0.373], ["C", 0.8333, 0.0, 0.373], ["C", 0.6667, 0.1667, 0.373], ["C", 0.8333, 0.5, 0.373], ["C", 0.0, 0.8333, 0.373], ["C", 0.0, 0.3333, 0.373], ["H", 0.1667, 0.6667, 0.3491], ["H", 0.3333, 0.0, 0.3491], ["H", 0.1667, 0.1667, 0.3491], ["H", 0.3333, 0.5, 0.3491], ["H", 0.5, 0.8333, 0.3491], ["H", 0.5, 0.3333, 0.3491], ["H", 0.6667, 0.6667, 0.3491], ["H", 0.8333, 0.0, 0.3491], ["H", 0.6667, 0.1667, 0.3491], ["H", 0.8333, 0.5, 0.3491], ["H", 0.0, 0.8333, 0.3491], ["H", 0.0, 0.3333, 0.3491], ["Si", 0.0049, 0.499, 0.0008], ["Si", 0.1616, 0.8289, 0.0003], ["Si", 0.0027, 0.0001, 0.0001], ["Si", 0.167, 0.3295, 0.0001], ["Si", 0.3334, 0.6688, 0.0001], ["Si", 0.3339, 0.1679, 0.0001], ["Si", 0.5012, 0.5008, 0.0007], ["Si", 0.6633, 0.8302, 0.9999], ["Si", 0.5016, 0.9981, 0.9999], ["Si", 0.6669, 0.3336, 0.9981], ["Si", 0.8311, 0.6664, 0.0016], ["Si", 0.8365, 0.1701, 0.9995], ["C", 0.1673, 0.6667, 0.0147], ["C", 0.3328, 0.9987, 0.0126], ["C", 0.1673, 0.1655, 0.0147], ["C", 0.3324, 0.4997, 0.0132], ["C", 0.4999, 0.8323, 0.0147], ["C", 0.501, 0.3332, 0.0137], ["C", 0.6661, 0.6668, 0.0151], ["C", 0.8333, 0.9996, 0.0124], ["C", 0.6677, 0.1673, 0.0131], ["C", 0.8355, 0.4995, 0.013], ["C", 0.9985, 0.8331, 0.0148], ["C", 0.0022, 0.3325, 0.0147], ["Si", 0.1668, 0.6667, 0.0564], ["Si", 0.3332, 0.9997, 0.0556], ["Si", 0.1667, 0.1665, 0.0564], ["Si", 0.3328, 0.4998, 0.0558], ["Si", 0.4999, 0.8329, 0.0563], ["Si", 0.5002, 0.3331, 0.0559], ["Si", 0.6664, 0.6669, 0.0566], ["Si", 0.8332, 0.9998, 0.0556], ["Si", 0.6669, 0.1669, 0.0556], ["Si", 0.8337, 0.4996, 0.0558], ["Si", 0.9997, 0.8334, 0.0565], ["Si", 0.0004, 0.3331, 0.0564], ["C", 0.1667, 0.5, 0.0702], ["C", 0.3333, 0.8333, 0.0702], ["C", 0.1667, 1.0, 0.0702], ["C", 0.3333, 0.3333, 0.0702], ["C", 0.5, 0.6667, 0.0702], ["C", 0.5, 0.1667, 0.0702], ["C", 0.6667, 0.5, 0.0702], ["C", 0.8333, 0.8333, 0.0702], ["C", 0.6667, 1.0, 0.0702], ["C", 0.8333, 0.3333, 0.0702], ["C", 0.0, 0.6667, 0.0702], ["C", 0.0, 0.1667, 0.0702], ["Si", 0.1667, 0.5, 0.1125], ["Si", 0.3333, 0.8333, 0.1125], ["Si", 0.1667, 1.0, 0.1125], ["Si", 0.3333, 0.3333, 0.1125], ["Si", 0.5, 0.6667, 0.1125], ["Si", 0.5, 0.1667, 0.1125], ["Si", 0.6667, 0.5, 0.1125], ["Si", 0.8333, 0.8333, 0.1125], ["Si", 0.6667, 1.0, 0.1125], ["Si", 0.8333, 0.3333, 0.1125], ["Si", 0.0, 0.6667, 0.1125], ["Si", 0.0, 0.1667, 0.1125], ["C", 0.1667, 0.6667, 0.1265], ["C", 0.3333, 0.0, 0.1265], ["C", 0.1667, 0.1667, 0.1265], ["C", 0.3333, 0.5, 0.1265], ["C", 0.5, 0.8333, 0.1265], ["C", 0.5, 0.3333, 0.1265], ["C", 0.6667, 0.6667, 0.1265], ["C", 0.8333, 0.0, 0.1265], ["C", 0.6667, 0.1667, 0.1265], ["C", 0.8333, 0.5, 0.1265], ["C", 0.0, 0.8333, 0.1265], ["C", 0.0, 0.3333, 0.1265], ["Si", 0.1667, 0.6667, 0.1687], ["Si", 0.3333, 0.0, 0.1687], ["Si", 0.1667, 0.1667, 0.1687], ["Si", 0.3333, 0.5, 0.1687], ["Si", 0.5, 0.8333, 0.1687], ["Si", 0.5, 0.3333, 0.1687], ["Si", 0.6667, 0.6667, 0.1687], ["Si", 0.8333, 0.0, 0.1687], ["Si", 0.6667, 0.1667, 0.1687], ["Si", 0.8333, 0.5, 0.1687], ["Si", 0.0, 0.8333, 0.1687], ["Si", 0.0, 0.3333, 0.1687], ["C", 1.0, 0.5, 0.1826], ["C", 0.1667, 0.8333, 0.1826], ["C", 0.0, 0.0, 0.1826], ["C", 0.1667, 0.3333, 0.1826], ["C", 0.3333, 0.6667, 0.1826], ["C", 0.3333, 0.1667, 0.1826], ["C", 0.5, 0.5, 0.1826], ["C", 0.6667, 0.8333, 0.1826], ["C", 0.5, 1.0, 0.1826], ["C", 0.6667, 0.3333, 0.1826], ["C", 0.8333, 0.6667, 0.1826], ["C", 0.8333, 0.1667, 0.1826], ["Si", 1.0, 0.5, 0.2249], ["Si", 0.1667, 0.8333, 0.2249], ["Si", 0.0, 0.0, 0.2249], ["Si", 0.1667, 0.3333, 0.2249], ["Si", 0.3333, 0.6667, 0.2249], ["Si", 0.3333, 0.1667, 0.2249], ["Si", 0.5, 0.5, 0.2249], ["Si", 0.6667, 0.8333, 0.2249], ["Si", 0.5, 1.0, 0.2249], ["Si", 0.6667, 0.3333, 0.2249], ["Si", 0.8333, 0.6667, 0.2249], ["Si", 0.8333, 0.1667, 0.2249], ["C", 0.1667, 0.6667, 0.239], ["C", 0.3333, 0.0, 0.239], ["C", 0.1667, 0.1667, 0.239], ["C", 0.3333, 0.5, 0.239], ["C", 0.5, 0.8333, 0.239], ["C", 0.5, 0.3333, 0.239], ["C", 0.6667, 0.6667, 0.239], ["C", 0.8333, 0.0, 0.239], ["C", 0.6667, 0.1667, 0.239], ["C", 0.8333, 0.5, 0.239], ["C", 0.0, 0.8333, 0.239], ["C", 0.0, 0.3333, 0.239], ["H", 0.1667, 0.6667, 0.2629], ["H", 0.3333, 0.0, 0.2629], ["H", 0.1667, 0.1667, 0.2629], ["H", 0.3333, 0.5, 0.2629], ["H", 0.5, 0.8333, 0.2629], ["H", 0.5, 0.3333, 0.2629], ["H", 0.6667, 0.6667, 0.2629], ["H", 0.8333, 0.0, 0.2629], ["H", 0.6667, 0.1667, 0.2629], ["H", 0.8333, 0.5, 0.2629], ["H", 0.0, 0.8333, 0.2629], ["H", 0.0, 0.3333, 0.2629], ["Ta", 0.4133, 0.7133, 0.7856], ["O", 0.6475, 0.0039, 0.9102], ["O", 0.9656, 0.7651, 0.8592], ["O", 0.4997, 0.5312, 0.6486], ["Be", 0.4964, 0.1618, 0.762], ["Be", 0.2298, 0.9481, 0.7543], ["O", 0.8379, 0.9294, 0.8401], ["O", 0.5077, 0.9837, 0.9638], ["Ta", 0.4976, 0.9377, 0.7169], ["O", 0.3246, 0.155, 0.6485], ["O", 0.1236, 0.9755, 0.9147], ["O", 0.5984, 0.2453, 0.8441], ["O", 0.656, 0.4692, 0.8064], ["O", 0.1186, 0.5244, 0.702], ["Be", 0.0464, 0.7806, 0.8296], ["O", 0.1584, 0.3091, 0.9631], ["O", 0.9834, 0.6937, 0.6915], ["O", 0.3145, 0.8293, 0.698], ["O", 0.0295, 0.034, 0.6508], ["Be", 0.956, 0.8905, 0.8456], ["O", 0.6856, 0.1041, 0.7114], ["O", 0.0338, 0.4966, 0.9641], ["O", 0.886, 0.4738, 0.7633], ["O", 0.4191, 0.5616, 0.811], ["Ta", 0.1804, 0.1542, 0.9345], ["O", 0.0488, 0.2302, 0.6975], ["O", 0.1919, 0.062, 0.766], ["Be", 0.8825, 0.9388, 0.755], ["O", 0.49, 0.1408, 0.6918], ["Be", 0.0864, 0.0256, 0.7928], ["Ta", 0.3081, 0.4158, 0.8368], ["O", 0.3432, 0.002, 0.8712], ["O", 0.0051, 0.6447, 0.8115], ["O", 0.5811, 0.2153, 0.9087], ["O", 0.5687, 0.8134, 0.7056], ["O", 0.5133, 0.5145, 0.9647], ["Be", 0.3473, 0.4631, 0.7314], ["O", 0.2779, 0.7538, 0.7993], ["O", 0.1695, 0.298, 0.8093], ["O", 0.3275, 0.6809, 0.9633], ["O", 0.3119, 0.4452, 0.6969], ["O", 0.7649, 0.1379, 0.8168], ["Ta", 0.5108, 0.8565, 0.9333], ["Be", 0.8677, 0.5521, 0.6691], ["Be", 0.3515, 0.5118, 0.6632], ["O", 0.7009, 0.5911, 0.7509], ["O", 0.0216, 0.0012, 0.9631], ["Be", 0.1887, 0.5748, 0.8847], ["O", 0.7944, 0.6229, 0.6474], ["O", 0.5171, 0.6897, 0.9142], ["O", 0.8029, 0.4104, 0.6911], ["O", 0.8892, 0.8622, 0.7271], ["O", 0.6339, 0.4821, 0.9144], ["O", 0.3469, 0.8234, 0.9125], ["Be", 0.6332, 0.3553, 0.9311], ["O", 0.2381, 0.33, 0.7502], ["Ta", 0.9959, 0.3253, 0.9338], ["Ta", 0.9865, 0.804, 0.9356], ["Be", 0.2197, 0.1817, 0.7434], ["O", 0.8509, 0.293, 0.9077], ["Ta", 0.6541, 0.7277, 0.7306], ["O", 0.3908, 0.0339, 0.742], ["O", 0.6407, 0.3105, 0.6458], ["O", 0.1305, 0.7838, 0.7534], ["O", 0.0734, 0.9327, 0.8194], ["O", 0.6902, 0.8116, 0.6485], ["O", 0.8225, 0.6774, 0.9649], ["O", 0.3298, 0.2351, 0.9029], ["O", 0.3, 0.6295, 0.6503], ["Be", 0.6981, 0.1634, 0.9091], ["Be", 0.6717, 0.6653, 0.6608], ["O", 0.6688, 0.3381, 0.9624], ["Ta", 0.1507, 0.6813, 0.6782], ["Be", 0.5759, 0.3673, 0.8316], ["Be", 0.418, 0.1734, 0.7182], ["O", 0.4338, 0.3406, 0.8484], ["O", 0.9939, 0.5362, 0.6482], ["Be", 0.4174, 0.0901, 0.6613], ["O", 0.8602, 0.1938, 0.9633], ["O", 0.608, 0.215, 0.7859], ["Be", 0.2872, 0.8442, 0.8837], ["O", 0.059, 0.2101, 0.9132], ["O", 0.5221, 0.2971, 0.7429], ["Ta", 0.7049, 0.2276, 0.677], ["O", 0.3224, 0.174, 0.9634], ["O", 0.7141, 0.668, 0.6954], ["O", 0.1301, 0.8048, 0.9643], ["O", 0.4579, 0.6051, 0.7479], ["Ta", 0.6412, 0.6409, 0.9337], ["O", 0.5655, 0.8411, 0.8108], ["O", 0.8194, 0.7956, 0.9176], ["Ta", 0.1649, 0.1858, 0.6753], ["Be", 0.0237, 0.6933, 0.8798], ["Ta", 0.769, 0.974, 0.8074], ["Be", 0.1854, 0.3723, 0.7784], ["Ta", 0.6917, 0.4298, 0.7684], ["O", 0.1479, 0.5163, 0.9169], ["Be", 0.8846, 0.7506, 0.7041], ["O", 0.8198, 0.1888, 0.6495], ["O", 0.5038, 0.022, 0.6479], ["O", 0.1889, 0.8303, 0.6473], ["Ta", 0.0793, 0.6235, 0.777], ["O", 0.2357, 0.4869, 0.8639], ["O", 0.4714, 0.8589, 0.7549], ["Be", 0.6562, 0.193, 0.8175], ["O", 0.2097, 0.3429, 0.647], ["O", 0.2603, 0.1559, 0.7102], ["O", 0.9855, 0.6629, 0.9125], ["O", 0.9507, 0.0367, 0.7824], ["Be", 0.18, 0.6084, 0.9463], ["O", 0.1675, 0.6981, 0.8704], ["O", 0.7181, 0.8635, 0.764], ["Be", 0.1433, 0.398, 0.7018], ["O", 0.6433, 0.8137, 0.9633], ["O", 0.188, 0.5191, 0.7741], ["Ta", 0.449, 0.1931, 0.8789]]}, "definitions": "The barrier for holes is the channel's valence edge less the insulator's, and that for electrons is the insulator's conduction edge less the channel's. By our own rule, the glass's valence edge passes over one filled level for every 20 anions, which in oxides usually puts it 0.2 to 0.7 eV under the highest, and with nitrogen can put it further. Its conduction edge passes over up to as many empty levels that are spread over fewer than ten atoms.", "run_times": ["r²SCAN and HSE06 on the channel's crystal (8 atoms): 8 s on 16 vCPUs (Intel Xeon).", "melt, quench and vibrations of the glass with PET-MAD, 6 runs (117 atoms): 2,863 to 4,003 s each on 4 vCPUs (AMD EPYC).", "r²SCAN relaxation of the glass in the DFT code, 6 runs (117 atoms): 340 to 501 s each on 16 vCPUs (AMD EPYC, Intel Xeon).", "levels of the glass in the DFT code, once with HSE06 and twice with dielectric-dependent PBE0, 6 runs (117 atoms): 192 to 860 s each on 16 vCPUs (AMD EPYC, Intel Xeon).", "melt and quench of the insulator on the channel with PET-MAD, 10 runs (284 atoms): 579 to 1,883 s each on 16 vCPUs (AMD EPYC, Intel Xeon).", "r²SCAN relaxation of the stack in the DFT code, 10 runs (380 atoms): 166 to 688 s each on 16 vCPUs (Intel Xeon)."]}